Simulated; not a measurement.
{"formula": "BaSi7N10", "space_group": "Pc", "property": "point defect", "of": {"defect": "O on N's site", "site": ["N", "2a", 0.2154, 0.159, 0.3417]}, "method": {"name": "HSE06 supercell at one k-point, with the atoms held where r²SCAN left them after a search in PBEsol, and corrected for its size", "program": "VASP 6.6.1, with our DFT code for the band gap and the permittivities, and pydefect 0.10.1 for the correction", "known_error": "Twenty donors' levels were 0.13 eV from measured ones on average, but the eight deeper than 0.1 eV were 0.3 off and the worst 1.2."}, "notes": ["Only the nearest neighbours are listed, so longer bonds may be left out.", "The remaining notes are on the crystal's structure and ground state.", "The gap in r²SCAN is typically 20 to 30% too narrow, by our tests."], "caution": "Some of these results are doubtful; see the notes after them.", "values": {"host_band_gap_eV": 5.27, "stable_charges": [1, -1], "transition_levels": [{"charges": "+1/-1", "above_valence_band_eV": 4.23, "below_conduction_band_eV": 1.04}]}, "structure": {"cell": {"a": 6.873, "b": 6.718, "c": 9.626, "beta": 106.22}, "sites": [["Ba", "2a", 0.0003, 0.0947, 0.0009], ["Si", "2a", 0.1103, 0.3759, 0.3648], ["Si", "2a", 0.2932, 0.3655, 0.6798], ["Si", "2a", 0.4202, 0.0269, 0.3442], ["Si", "2a", 0.476, 0.3713, 0.9851], ["Si", "2a", 0.603, 0.0276, 0.6563], ["Si", "2a", 0.6635, 0.3814, 0.2888], ["Si", "2a", 0.8508, 0.3939, 0.5996], ["N", "2a", 0.0718, 0.3885, 0.5407], ["N", "2a", 0.2154, 0.159, 0.3417], ["N", "2a", 0.2559, 0.4156, 0.8487], ["N", "2a", 0.3913, 0.1324, 0.6963], ["N", "2a", 0.4616, 0.4629, 0.1487], ["N", "2a", 0.5137, 0.1171, 0.0003], ["N", "2a", 0.6379, 0.1307, 0.307], ["N", "2a", 0.6744, 0.4996, 0.9486], ["N", "2a", 0.8009, 0.1678, 0.6546], ["N", "2a", 0.881, 0.4223, 0.2352]], "relaxed_in": "r²SCAN", "starting_structure": "a calculated one from the Materials Project"}, "ground_state": {"method": "r²SCAN", "program": "our DFT code", "energy_above_hull_meV_per_atom": 0, "magnetic_order": "none"}, "notes_on_the_results": {"notes": ["Charges from +1 to −1 were calculated, in a supercell of 72 atoms whose images lie 9.6 Å apart. There, at one mean-value k-point, away from Γ, VASP relaxed 13 defect structures with PBEsol, and then, with r²SCAN, the best at each charge that the defect held. A relaxation stops, often at its first step in the second functional, once it is predicted to gain under 4 meV more in the first or 8 meV in the second, and that gain is counted. One that runs out of steps may have up to 50 meV left. The size correction (after Kumagai and Oba) uses a static permittivity of 10.6 to 13.8 by axis. Of three sites it is on the one that is lowest at a charge of +1, by 0.75 and 1.23 eV in PBEsol. Its other charges were started only there, and on another site its levels may differ. Of the ten sites that N has, only three were calculated.", "VASP then ran HSE06 on three of the defect's structures and on the perfect cell, with the atoms held. Those are the states that were stable in r²SCAN or might become so, and the hybrid hasn't tested any other charge. The valence-band top is the perfect cell's highest level, moved by r²SCAN's step from its k-point to the true top, and the gap of 5.3 eV is HSE06's by our DFT code.", "As the Fermi level rises through the gap, the defect's charge goes from +1 to −1. (+1/−1) lies 4.23 eV above the valence-band top and 1.04 eV below the conduction-band bottom. It takes more than one electron at once (negative U), and there the charge 0 lies 0.20 eV higher.", "Counting from the valence-band top, the study from r²SCAN's energies, in the same gap, has (+1/−1) at 4.26 eV.", "At a charge of +1, it has 2 Si at 1.68 Å, where N had 2 Si at 1.66 Å. At a charge of −1, it has 1 Si at 1.60 Å, where N had 2 Si at 1.66 Å (of which 1 Si is now 2.44 Å away), and lies 0.8 Å off the site.", "HSE06 often makes so wide a gap too narrow, by a few tenths of an eV or, in the widest, by over 2 eV, so levels may lie further from one edge or both than is given, and one just inside the true gap may be missed."]}, "run_times": {"this_property": ["Our DFT code, r²SCAN single point (36 atoms, 24 k-points): 26 s on 4 vCPUs (AMD EPYC).", "Our DFT code, HSE06 single point with band energies (36 atoms, 12 k-points, bands at 1 k-point): 98 s on 16 vCPUs (AMD EPYC).", "Our DFT code, r²SCAN single point with band energies (36 atoms, 48 k-points, bands at 4 k-points): 15 s on 16 vCPUs (AMD EPYC).", "Our DFT code, r²SCAN DFPT Γ-point phonons, permittivity and Born charges with their ground state (36 atoms, 24 k-points, further k-points of its own for the field's response): 1.8 min on 16 vCPUs (AMD EPYC).", "pydefect, finite-size charge corrections, 14 runs: 2 to 3 s each on 4 vCPUs, summing to 38 s.", "Its runs, timed or not, include those on the perfect crystal, and the semilocal search for the defect's structures."]}}